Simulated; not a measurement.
{"series": "HfO2 with 4 X on cation sites and 2 anion vacancies, in a cell of 32 formula units, with the dopants filling adjacent cation planes in turn, normal to the polar phase's b axis, stress-free", "what_changes": "the element X", "about": "These values are gathered from the members' own records, and the series may have further members that aren't given here. A pair of members is compared in the methods that have both. The methods disagree on it if two put it in opposite orders, each by more than any stated margin, and it's otherwise too close to tell if one is within that margin. Signs are counted likewise. A percentage is null where the mean size is within the margin. Agreement between methods doesn't show that they're right.", "quantities": [{"quantity": "the monoclinic (P2₁/c) phase's energy over the polar phase's, in meV per formula unit", "methods_and_checks": ["DFT, from structures that the learned potential PET-MAD proposed. Each semilocal functional has its own relaxations, and any other method is a single point on those of r²SCAN+rVV10. The nearest checks against measurements follow, for r²SCAN+rVV10. The tetragonal phase's energy over the monoclinic's at 0 K, against the heats of that change in hot HfO2 and ZrO2: 28% too high on 2 values (mark 30%); the change is 98% off. This missed our marks. Whether the dopants with which one lab found a high remanent polarisation (Y, La, Sr, Ba, Nd, Sm and Er) favour polar over monoclinic HfO2, at 6.25%, more than those with a low one (Al, Ga, In, Mg, Co and Ni): 42 of 42 pairs go the right way. This met our marks. The order within either group wasn't tested. Which way HfO2's phases move with more Y, Sr, Ba, Mg or Ce, against experiment: 5 of 6 go the right way. This met our marks. The wrong one is Mg's."], "members": [{"member": "Al", "r²SCAN": -60.2, "PBEsol": -57.0, "LDA": -45.2, "HSE06": -71.8}, {"member": "Y", "r²SCAN": -26.9, "PBEsol": -27.8, "LDA": -14.6, "HSE06": -36.8}, {"member": "La", "r²SCAN": -29.9, "PBEsol": -25.3, "LDA": -14.4, "HSE06": -36.8}]}, {"quantity": "the tetragonal (P4₂/nmc) phase's energy over the polar phase's, in meV per formula unit", "methods_and_checks": ["DFT, from structures that the learned potential PET-MAD proposed. Each semilocal functional has its own relaxations, and any other method is a single point on those of r²SCAN+rVV10. The nearest checks against measurements follow, for r²SCAN+rVV10. The tetragonal phase's energy over the monoclinic's at 0 K, against the heats of that change in hot HfO2 and ZrO2: 28% too high on 2 values (mark 30%); the change is 98% off. This missed our marks. Whether the dopants with which one lab found a high remanent polarisation (Y, La, Sr, Ba, Nd, Sm and Er) favour polar over monoclinic HfO2, at 6.25%, more than those with a low one (Al, Ga, In, Mg, Co and Ni): 42 of 42 pairs go the right way. This met our marks. The order within either group wasn't tested. Which way HfO2's phases move with more Y, Sr, Ba, Mg or Ce, against experiment: 5 of 6 go the right way. This met our marks. The wrong one is Mg's."], "members": [{"member": "Al", "r²SCAN": -2.0, "PBEsol": -5.7, "LDA": -16.1, "HSE06": -6.9}, {"member": "Y", "note": "Its own record lists a doubt. The cell that is listed as tetragonal is so only on average. It has distorted with the cell's own period, and only 43% of the Hf and Zr that could have eight bonds keep them. An undistorted tetragonal phase would lie higher.", "r²SCAN": 2.3, "PBEsol": -3.5, "HSE06": -3.4}, {"member": "La", "note": "Its own record lists a doubt. The cell that is listed as tetragonal is so only on average. It has distorted with the cell's own period, and only 33% of the Hf and Zr that could have eight bonds keep them. An undistorted tetragonal phase would lie higher.", "r²SCAN": -6.4, "PBEsol": -11.3, "LDA": -20.8, "HSE06": -9.1}]}, {"quantity": "the polar phase's gap, in eV", "methods_and_checks": ["DFT, from structures that the learned potential PET-MAD proposed. Each semilocal functional has its own relaxations, and any other method is a single point on those of r²SCAN+rVV10. The gap counts a defect's level. The nearest checks against measurements follow. The HSE06 gap, against a film of Hf0.5Zr0.5O2: 6% too high on 1 value (mark 10%). This met our marks."], "members": [{"member": "Al", "r²SCAN+rVV10": 4.45, "r²SCAN": 4.55, "PBEsol": 3.99, "LDA": 3.95, "HSE06": 5.63}, {"member": "Y", "r²SCAN+rVV10": 4.24, "r²SCAN": 4.31, "PBEsol": 3.82, "LDA": 3.8, "HSE06": 5.39}, {"member": "La", "r²SCAN+rVV10": 3.8, "r²SCAN": 3.9, "PBEsol": 3.48, "LDA": 3.42, "HSE06": 4.97}], "agreement": {"margin": 0.03, "all methods": {"on_each_member's_sign": {"agree": 3, "disagree": 0}, "on_each_pair's_order": {"agree": 3, "disagree": 0}}, "r²SCAN against r²SCAN+rVV10": {"on_each_member's_sign": {"agree": 3, "disagree": 0}, "on_each_pair's_order": {"agree": 3, "disagree": 0}, "mean_difference": 0.09, "mean_absolute_difference_as_percent_of_the_mean_size": 2.2, "mean_absolute_difference_in_changes_between_members_as_percent_of_their_mean_size": 4.6}, "PBEsol against r²SCAN+rVV10": {"on_each_member's_sign": {"agree": 3, "disagree": 0}, "on_each_pair's_order": {"agree": 3, "disagree": 0}, "mean_difference": -0.4, "mean_absolute_difference_as_percent_of_the_mean_size": 9.6, "mean_absolute_difference_in_changes_between_members_as_percent_of_their_mean_size": 21.5}, "LDA against r²SCAN+rVV10": {"on_each_member's_sign": {"agree": 3, "disagree": 0}, "on_each_pair's_order": {"agree": 3, "disagree": 0}, "mean_difference": -0.44, "mean_absolute_difference_as_percent_of_the_mean_size": 10.6, "mean_absolute_difference_in_changes_between_members_as_percent_of_their_mean_size": 18.5}, "HSE06 against r²SCAN+rVV10": {"on_each_member's_sign": {"agree": 3, "disagree": 0}, "on_each_pair's_order": {"agree": 3, "disagree": 0}, "mean_difference": 1.17, "mean_absolute_difference_as_percent_of_the_mean_size": 28.0, "mean_absolute_difference_in_changes_between_members_as_percent_of_their_mean_size": 4.6}}}, {"quantity": "the barrier to uniform reversal across the cation planes, in meV per formula unit", "methods_and_checks": ["DFT, from structures that the learned potential PET-MAD proposed. Each semilocal functional has its own relaxations, and any other method is a single point on those of r²SCAN+rVV10. A barrier is its top over the starting state, so it leaves out the larger climb from any lower structure on the way. Barriers have no measured values. The nearest checks against measurements follow, for r²SCAN+rVV10. The steepest slope of a uniform reversal's energy against its polarisation, on the route where it's least, against the coercive fields along c of (111) HfO2 films with Ce, Y or Zr: 7.7 times as large on 5 values (mark 50%). This missed our marks. Films switch by nuclei and moving walls."], "members": [{"member": "Al", "note": "Its own record lists a doubt. On the route across the cation planes, in r²SCAN, an atom ends on another site than its own, as when it fills a vacancy. That hop is part of the route's energies and of the charge that it moves.", "r²SCAN+rVV10": 183.0, "r²SCAN": 201.4, "PBEsol": 178.9, "LDA": 172.6, "HSE06": 210.2}, {"member": "Y", "r²SCAN+rVV10": 165.5, "r²SCAN": 174.6, "PBEsol": 163.5, "LDA": 165.4, "HSE06": 188.9}, {"member": "La", "note": "Its own record lists a doubt. On the route across the cation planes, in r²SCAN+rVV10, r²SCAN, PBEsol and LDA, an atom ends on another site than its own, as when it fills a vacancy. That hop is part of the route's energies and of the charge that it moves.", "r²SCAN+rVV10": 134.1, "r²SCAN": 141.5, "PBEsol": 134.6, "LDA": 135.0, "HSE06": 157.2}], "agreement": {"margin": 2.0, "all methods": {"on_each_member's_sign": {"agree": 3, "disagree": 0}, "on_each_pair's_order": {"agree": 3, "disagree": 0}}, "r²SCAN against r²SCAN+rVV10": {"on_each_member's_sign": {"agree": 3, "disagree": 0}, "on_each_pair's_order": {"agree": 3, "disagree": 0}, "mean_difference": 11.6, "mean_absolute_difference_as_percent_of_the_mean_size": 7.2, "mean_absolute_difference_in_changes_between_members_as_percent_of_their_mean_size": 22.5}, "PBEsol against r²SCAN+rVV10": {"on_each_member's_sign": {"agree": 3, "disagree": 0}, "on_each_pair's_order": {"agree": 3, "disagree": 0}, "mean_difference": -1.87, "mean_absolute_difference_as_percent_of_the_mean_size": 1.4, "mean_absolute_difference_in_changes_between_members_as_percent_of_their_mean_size": 9.4}, "LDA against r²SCAN+rVV10": {"on_each_member's_sign": {"agree": 3, "disagree": 0}, "on_each_pair's_order": {"agree": 3, "disagree": 0}, "mean_difference": -3.2, "mean_absolute_difference_as_percent_of_the_mean_size": 2.4, "mean_absolute_difference_in_changes_between_members_as_percent_of_their_mean_size": 23.1}, "HSE06 against r²SCAN+rVV10": {"on_each_member's_sign": {"agree": 3, "disagree": 0}, "on_each_pair's_order": {"agree": 3, "disagree": 0}, "mean_difference": 24.6, "mean_absolute_difference_as_percent_of_the_mean_size": 15.3, "mean_absolute_difference_in_changes_between_members_as_percent_of_their_mean_size": 8.4}}}, {"quantity": "the barrier on the lowest free path found, in meV per formula unit", "methods_and_checks": ["DFT, from structures that the learned potential PET-MAD proposed. Each semilocal functional has its own relaxations, and any other method is a single point on those of r²SCAN+rVV10. A barrier is its top over the starting state, so it leaves out the larger climb from any lower structure on the way. On a free path the rows of atoms needn't reverse in step, so its barrier depends on the cell's size. The main method is r²SCAN+rVV10. The other methods have only the saddle that is highest in the main one. Barriers have no measured values. The nearest checks against measurements follow, for r²SCAN+rVV10. The steepest slope of a uniform reversal's energy against its polarisation, on the route where it's least, against the coercive fields along c of (111) HfO2 films with Ce, Y or Zr: 7.7 times as large on 5 values (mark 50%). This missed our marks. Films switch by nuclei and moving walls."], "members": [{"member": "Al", "note": "The free path began as the route with the layers changing roles. Its own record lists a doubt. On the route with the layers changing roles, in r²SCAN+rVV10, r²SCAN, PBEsol and LDA, an atom ends on another site than its own, as when it fills a vacancy. That hop is part of the route's energies and of the charge that it moves.", "r²SCAN": 20.8, "PBEsol": 22.0, "LDA": 22.7, "HSE06": 19.0}, {"member": "Y", "note": "Not every route had a reversed state to search towards.", "r²SCAN+rVV10": 46.6, "r²SCAN": 44.3, "PBEsol": 43.1, "LDA": 45.0, "HSE06": 40.3}, {"member": "La", "note": "Not every route had a reversed state to search towards. The free path began as the route across the cation planes. Its own record lists a doubt. On the route across the cation planes, in r²SCAN+rVV10, r²SCAN, PBEsol and LDA, an atom ends on another site than its own, as when it fills a vacancy. That hop is part of the route's energies and of the charge that it moves.", "r²SCAN+rVV10": 50.5, "r²SCAN": 48.6, "PBEsol": 46.5, "LDA": 50.2, "HSE06": 53.3}]}, {"quantity": "the polarisation that reverses across the cation planes, in μC/cm²", "methods_and_checks": ["DFT, from structures that the learned potential PET-MAD proposed. Each semilocal functional has its own relaxations, and any other method is a single point on those of r²SCAN+rVV10. The nearest checks against measurements follow, for r²SCAN+rVV10. The polarisation by the tetragonal route, against spontaneous ones inferred from Y-doped HfO2 films: 12% off on 3 values (mark 20%). This met our marks. That polarisation, against √3 times the remanent one of (111) HfO2 films with Ce, Y or Zr: 2.1 times as large on 5 values (mark 20%); the changes are 46% off; 2 of 2 go the right way. This missed our marks. A remanent value counts only the part of a film that is polar and switches."], "members": [{"member": "Al", "note": "Its own record lists a doubt. On the route across the cation planes, in r²SCAN, an atom ends on another site than its own, as when it fills a vacancy. That hop is part of the route's energies and of the charge that it moves.", "r²SCAN+rVV10": 74.9, "r²SCAN": 74.8, "PBEsol": 74.5, "LDA": 74.2}, {"member": "Y", "r²SCAN+rVV10": 69.3, "r²SCAN": 70.0, "PBEsol": 69.1, "LDA": 69.6}, {"member": "La", "note": "Its own record lists a doubt. On the route across the cation planes, in r²SCAN+rVV10, r²SCAN, PBEsol and LDA, an atom ends on another site than its own, as when it fills a vacancy. That hop is part of the route's energies and of the charge that it moves.", "r²SCAN+rVV10": 65.0, "r²SCAN": 67.0, "PBEsol": 65.5, "LDA": 64.7}], "agreement": {"margin": 0.3, "all methods": {"on_each_member's_sign": {"agree": 3, "disagree": 0}, "on_each_pair's_order": {"agree": 3, "disagree": 0}}, "r²SCAN against r²SCAN+rVV10": {"on_each_member's_sign": {"agree": 3, "disagree": 0}, "on_each_pair's_order": {"agree": 3, "disagree": 0}, "mean_difference": 0.867, "mean_absolute_difference_as_percent_of_the_mean_size": 1.3, "mean_absolute_difference_in_changes_between_members_as_percent_of_their_mean_size": 21.2}, "PBEsol against r²SCAN+rVV10": {"on_each_member's_sign": {"agree": 3, "disagree": 0}, "on_each_pair's_order": {"agree": 3, "disagree": 0}, "mean_difference": -0.0333, "mean_absolute_difference_as_percent_of_the_mean_size": 0.5, "mean_absolute_difference_in_changes_between_members_as_percent_of_their_mean_size": 9.1}, "LDA against r²SCAN+rVV10": {"on_each_member's_sign": {"agree": 3, "disagree": 0}, "on_each_pair's_order": {"agree": 3, "disagree": 0}, "mean_difference": -0.233, "mean_absolute_difference_as_percent_of_the_mean_size": 0.6, "mean_absolute_difference_in_changes_between_members_as_percent_of_their_mean_size": 10.1}}}]}